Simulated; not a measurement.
{"formula": "Rb2NiNp3O12", "space_group": "R-3m", "property": "effective masses", "method": {"name": "r²SCAN without spin–orbit coupling or phonons, as the bare bands' conductivity masses, averaged over each edge's carriers at 300 K", "program": "The DFT code and BoltzTraP2 26.3.1"}, "notes": ["A carrier's mass is the harmonic mean over directions.", "The distance to the next band is the least at one k-point, among the states within 0.1 eV of the edge.", "The masses are averaged over magnetic domains.", "A density-of-states mass is that of one band with both spins which would hold as many carriers.", "The moments are held in their order, which a real crystal may have lost at 300 K. Another order, even of nearly the same energy, can halve or double a heavy mass.", "Values are capped at 50 mₑ. A heavier mass is only rough, and the interpolation's noise can make it far too light.", "In reality an actinide's 5f bands are much changed by spin–orbit coupling and by correlation, which are left out, so the figures for any edge that is made of them are only a rough guide.", "Coordinates of k are in the reciprocal axes of the conventional cell.", "The remaining notes are on the crystal's structure and ground state.", "A partly filled 5f shell has several states in r²SCAN, and a calculation can end in one that is up to 0.1 eV per atom above the lowest, with another gap and another ranking of the magnetic orders.", "The ground state's moments on neptunium are the spins alone, without the orbital moments that spin–orbit coupling brings. The real moments on neptunium, and their order, may be quite different, or they may vanish.", "r²SCAN puts the filled 5f levels of neptunium too high and the empty ones too low, so the real gap may be much wider than r²SCAN's, as it was by 1.5 to 2 eV in our tests of three dioxides.", "The ground state's two gaps alone don't show whether spin–orbit coupling has inverted the bands.", "With spin–orbit coupling a gap in r²SCAN is usually too narrow, unless the bands are inverted, so it needn't be nearer the real one than the gap without.", "r²SCAN can choose the wrong magnetic order, or give one to a crystal that really has none."], "caution": "Some of these results are doubtful; see the notes after them.", "structure": {"cell": {"a": 7.84, "c": 17.218}, "sites": [["Rb", "6c", 0, 0, 0.3726], ["Ni", "3a", 0, 0, 0], ["Np", "9d", 0.5, 0, 0.5], ["O", "18h", 0.1232, 0.8768, 0.9362], ["O", "18h", 0.1293, 0.8707, 0.1953]], "relaxed_in": "r²SCAN", "starting_structure": "a calculated one from the Alexandria database"}, "values": {"electron_mass_mₑ": "over 50", "electron_masses_by_direction_mₑ": {"in the ab plane": 37, "along c": "over 50"}, "electron_density_of_states_mass_mₑ": 22, "effective_density_of_conduction_states_at_300_K_per_cm3": 2.5e+21, "conduction_bottom_at": "zone-boundary point k = (0.5, 0, 0.5)", "distance_to_the_next_conduction_band_of_its_spin_eV": 0.0, "distance_to_the_conduction_bottom_of_the_other_spin_eV": 0.03, "hole_mass_mₑ": "over 50", "hole_masses_by_direction_mₑ": {"in the ab plane": "over 50", "along c": "over 50"}, "hole_density_of_states_mass_mₑ": 22, "effective_density_of_valence_states_at_300_K_per_cm3": 2.6e+21, "valence_top_at": "zone-boundary point k = (0.5, 0, 0.5)", "distance_to_the_next_valence_band_of_its_spin_eV": 0.37, "distance_to_the_valence_top_of_the_other_spin_eV": 0.21}, "ground_state": {"method": "r²SCAN", "program": "dft", "energy_above_hull_meV_per_atom": 51, "magnetic_order": "ferromagnetic"}, "notes_on_the_results": {"notes": ["Electrons, whose edge lies at the zone-boundary point k = (0.5, 0, 0.5): 37.2 mₑ in the ab plane and 2400 along c, with a harmonic mean of 55. Their density-of-states mass, that of one band with both spins which would hold as many carriers as all their valleys do, is 21.7 mₑ. At the edge's own wavevector, the next band of its spin lies 0.09 eV higher. Among the states within 0.1 eV of the edge, that vertical distance falls to zero. The other spin's edge lies about 0.03 eV higher.", "Holes, whose edge lies at the zone-boundary point k = (0.5, 0, 0.5): 1700 mₑ in the ab plane and 7800 along c, with a harmonic mean of 2300. Their density-of-states mass, that of one band with both spins which would hold as many carriers as all their valleys do, is 22.0 mₑ. At the edge's own wavevector, the next band of its spin lies 0.49 eV lower. Among the states within 0.1 eV of the edge, that vertical distance falls to about 0.37 eV. The other spin's edge lies about 0.21 eV lower.", "HSE06 puts the conduction bottom at zone-boundary point k = (0, 0, 1.5), so the electrons' masses may differ from these.", "HSE06 puts the valence top at zone-boundary point k = (0, 0.5, 1), so the holes' masses may differ from these.", "The gap of these bands, 0.62 eV, is well under HSE06's, 2.75, so their edges may be other states than the real ones, or have other shapes.", "The interpolation failed our checks on a uniform k-mesh of 189 points, so these masses are from one of 512, with any finer points near the band edges.", "The remaining notes are on the crystal's structure and ground state.", "A distortion to a lower symmetry strains the crystal by up to 0.6% and shifts atoms by up to 0.07 Å, which is averaged out in the structure that is given."], "on_the_method": {"known_error": "We have no test on magnets or on bands as narrow as its electrons' and holes', whose masses depend strongly on the functional, and whose real carriers often hop as small polarons."}}, "run_times": {"this_property": ["r²SCAN single point with band energies, 8 runs (18 atoms, 5×5×5 k-mesh, spin-polarised): from 66 s (bands at 37 k-points) to 5.2 min (bands at 320 k-points) on 16 vCPUs (Intel Xeon), summing to 21 min.", "BoltzTraP2, band interpolation and Boltzmann transport, 2 runs (18 atoms, 12 bands): 8 s (64 irreducible k-points) and 8 s (398 irreducible k-points) on 4 vCPUs (AMD EPYC).", "Together these used 5.7 vCPU-hours."]}}